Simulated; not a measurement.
{"formula": "LiEuUF8", "space_group": "I-4", "property": "orbital make-up of the electronic states", "method": {"name": "r²SCAN+U (U = 1 eV on uranium), with Löwdin's projections of the states", "program": "dft", "known_error": "We haven't tested it with a U on an f shell, and without a U another choice of orbitals often changes a share by 10 to 60% of itself, and typically moves a centre by 0.1 eV, or by 0.3 for an early metal's d and 0.7 for a metal's p."}, "notes": ["The DFT code projects the states on free atoms' orbitals, made orthogonal by Löwdin's method, and our own script averages over energy, so counts and shares are approximate.", "A shell's centre is the mean energy of the middle 80% of its filled states, over all its element's atoms, and its marks are the means around their 10% and 90% points. Its count includes its share of the bonds, so a formally empty shell has one too.", "What a shell has below the lowest energy that is counted, as in the 2s bands of N, O and F, is left out, so its count can be short.", "Energies are from the Fermi level, and states are counted down to −12 eV. A shell may have gaps between its marks, so its centre is a mean and needn't be a level. Weight in a distant band can pull a mark far out, and the centre too.", "The U lowers the filled states of the shell that it acts on and raises the empty ones, so these figures depend on its size.", "In reality the 5f states of U are much changed by spin–orbit coupling and by correlation, which are left out, so their figures are only a rough guide.", "Densities of states are of both spins, and are converged to about 5%, except beside narrow peaks and in dips. Those at the Fermi level are averaged over about 0.1 eV, so beside a steep edge they take in its tail.", "The rest of the states lies in shells that aren't named, such as most elements' outer s, or in no orbital, as between the atoms. Most metals' empty p shells aren't projected on, so their neighbours' counts and shares take in part of that weight.", "The d shells of Eu and U are wide enough to take in part of the neighbours' states, so their weight in the filled states and at the Fermi level can be too high.", "These states are calculated without spin–orbit coupling, which would split Eu 4f.", "The remaining notes are on the crystal's structure and ground state.", "r²SCAN can make the volume of a compound of divalent Eu 5% too small. It also binds trivalent Eu too weakly, by about 0.6 eV for each Eu atom beyond its usual error, in our test against measurement.", "The ground state's moments on uranium are the spins alone, without the orbital moments that spin–orbit coupling brings. The real moments on uranium, and their order, may be quite different, or they may vanish.", "r²SCAN+U can choose the wrong magnetic order, or give one to a crystal that really has none."], "caution": "The crystal's structure or ground state is in some doubt; see the notes after the results.", "values": {"filled_shells": {"Eu 5d": {"electrons_per_atom": 0.8, "centre_eV": -5.2, "lower_mark_eV": -6.0, "upper_mark_eV": -4.0}, "Eu 4f": {"electrons_per_atom": 6.2, "centre_eV": -1.16, "lower_mark_eV": -1.8, "upper_mark_eV": -0.8}, "U 6d": {"electrons_per_atom": 1.2, "centre_eV": -5.66, "lower_mark_eV": -6.0, "upper_mark_eV": -4.7}, "U 5f": {"electrons_per_atom": 2.5, "centre_eV": -1.58, "lower_mark_eV": -5.0, "upper_mark_eV": 0.0}, "F 2p": {"electrons_per_atom": 5.5, "centre_eV": -4.52, "lower_mark_eV": -5.8, "upper_mark_eV": -3.5}}, "states_at_the_fermi_level_per_eV_per_atom": 0.93, "mean_states_per_eV_per_atom_in_ranges_from_the_fermi_level": {"−1.5 to 0 eV": 0.45, "−0.3 to 0 eV": 0.3, "0 to 0.3 eV": 0.31, "0 to 1.5 eV": 0.092}, "shares_at_the_fermi_level_percent": {"Eu 4f": 47, "U 5f": 45, "F 2p": 7, "the rest": 1}, "states_at_the_fermi_level_per_eV_per_atom_of_its_element": {"Eu 5d": 0.021, "Eu 4f": 4.79, "U 6d": 0.019, "U 5f": 4.6, "F 2p": 0.09}}, "structure": {"cell": {"a": 5.308, "c": 11.126}, "sites": [["Li", "2a", 0, 0, 0], ["Eu", "2c", 0, 0.5, 0.25], ["U", "2b", 0, 0, 0.5], ["F", "8g", 0.17, 0.2025, 0.6582], ["F", "8g", 0.1669, 0.7234, 0.0749]], "relaxed_in": "r²SCAN+U (U = 1 eV on uranium)", "starting_structure": "a calculated one, made by putting other elements into a structure from the Materials Project or the Crystallography Open Database and relaxing it with the learned potential PET-OMat"}, "ground_state": {"method": "r²SCAN+U", "program": "dft", "energy_above_hull_meV_per_atom": 46, "magnetic_order": "ferromagnetic", "kind_of_order_is_decided_in_this_method": false}, "notes_on_the_results": {"notes": ["Within 1.5 eV of the Fermi level the density of states, per eV and atom and averaged over about 0.1 eV, is highest (1.54) at −0.85 eV. It stays above half of that from −0.93 to −0.78 eV. Unaveraged, it is under 0.002, as in a gap or a very light band, from about +0.07 to +1.48 eV.", "The remaining notes are on the crystal's structure and ground state.", "Its Eu has a moment of about 6 μB, which marks it as trivalent, or nearly so. The real trivalent ion has no moment in its ground state, since its orbital moment, which is left out here, cancels its spin. r²SCAN+U also puts its one empty majority-spin 4f level at or just above the Fermi level, which closes any real gap or makes it far too narrow.", "The magnetic order is undecided, since the lowest states are too close to rank with confidence.", "An order of the f orbitals strains the crystal by up to 0.9% and shifts atoms by up to 0.04 Å, which is averaged out in the structure that is given.", "The electrons with a U may settle in several states, and this is the lowest that a search found in this cell.", "The ground state's Fermi level lies less than 0.1 eV above a gap of about 0.4 eV, with 1 electron between them for every 11 atoms, and less than 0.1 eV below a gap of about 1.4 eV, with 1 hole between them for every 11 atoms. r²SCAN puts europium's filled 4f states too high, which often closes a gap, and then makes its magnetic order unreliable. In that functional the crystal's electrons nearly fill whole bands, so the real one may well be a semiconductor."]}, "run_times": {"this_property": ["r²SCAN+U single point with density of states (11 atoms, 448 k-points, 2,352-point k-mesh for the density of states, spin-polarised): 8.6 min on 16 vCPUs (Intel Xeon)."]}}